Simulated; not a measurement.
{"conductor": "Mo (bcc)", "boundary": "Σ19 (116)[1-10] symmetric tilt boundary", "disorientation_deg": 26.5, "guest": "Cu", "series": ["The resistance that guests add to the Σ19 (116)[1-10] symmetric tilt boundary of Mo (bcc)", "The resistance that Cu adds to conductors' grain boundaries"], "method": "Landauer transmission at zero bias between two semi-infinite perfect crystals, from plane-wave PAW DFT in our DFT code, in r²SCAN, PBEsol and LAK (the meta-GGA of Lebeda, Aschebrock and Kümmel), all on one structure. The junction's potential comes from a slab of 97 atoms, with about 15 Å or more of each crystal, k-points that span 38 Å or more, a Gaussian smearing of 0.1 eV and no search for lower electronic states. Each crystal's potential comes from a bulk run of its own. The plane waves fade out smoothly around 450 eV in r²SCAN, 360 eV in PBEsol and 570 eV in LAK. The conductance per area, G, is averaged over the electrons' energies at 300 K, with the atoms at rest, and is summed over 1,032 inequivalent k-points in r²SCAN, which the program refined. With G₁ and G₂ the perfect crystals' ballistic conductances, the specific resistance is 1/G − (1/G₁ + 1/G₂)/2, a formula that takes the arriving electrons' directions to be randomised. 1 fΩ m² is 10⁻¹⁵ Ω m². Those sizes and methods are of the cell with 3.27 guests per nm². The clean boundary has the same cutoffs, in its own repeat.", "structure_found_by": "The clean boundary is flat, ordered and at 0 K. 2,052 trials on interatomic potentials, ranked by the learned potential PET-MAD, proposed its forms. r²SCAN relaxed the best in a periodic bicrystal, whose boundaries are about 14 Å apart, and this is the lowest that ended soundly, or the simplest that ties with it. It was then set between two perfect crystals at r²SCAN's lattice, which were held at the offset of that bicrystal's grains, and r²SCAN relaxed the 20 Å between them again, in a slab with about 7 Å or more of each. At 1.63 guests per nm², a learned potential proposed the guest's sites, r²SCAN relaxed 7 of them, and the lowest sound one was taken. Each denser cell starts from that site in a smaller repeat, with no new search, so it needn't be the lowest form at its coverage, and whether it would form wasn't calculated. Every cell was relaxed as a bicrystal with guests at one of its two boundaries, whose grains could part and slide, and then between perfect crystals as the clean one was. The guests are an ordered array, and not a random one. The dilute guest had no moment over 0.1 μB, so no cell has spin.", "tests": "On 15 ordered grain boundaries in 11 conductors, 25 Å of each crystal in the slab changed the resistance by at most 0.5%. Relaxing a region about 10 Å thicker around each of those boundaries changed its resistance by at most 2%. As a second code, SIESTA with TBtrans repeated 200 of our smaller ordered boundaries in PBEsol, on the same structures and by the same formula. Of those, 95 had a guest, and 183 were drawn at random. It gave no result on 2 more. Our DFT code's whole resistance differed from SIESTA's by a median 1.3%, and by at most 20%. In seven null tests, in which the guest was the host's own atom in a shaken supercell, the resistance came within 1.5% of the clean boundary's, and our margin for a real change is twice that. Without the refined run, what the guests add in the main method moved by a median 0.2% of the clean boundary's resistance, and by at most 3%, in 51 cells of 19 cases. A null test at copper's coherent twin was then 3.6% off, so without that run the margin is 7% at a boundary that reflects under a tenth.", "lab_check": "We found no usable measurement of what a known amount of an impurity adds to a boundary's resistance. On elemental metals' clean boundaries this method missed its lab check, as in earlier studies, since real polycrystals resisted up to several times as much.", "the_dilute_site": {"about": "In r²SCAN, PBEsol and RPBE, on r²SCAN's structures, scaled to each method's lattice, at a fixed length and at 0 K. A negative energy favours the boundary over the guest's lowest site in the bulk. In 20 tests, twice the area moved such an energy by about 0.04 eV on average (3 to 6% of the mean size), and by 0.2 eV at most. The lab check above isn't of these energies.", "sort": "in place of Mo", "distance_from_the_boundary's_plane_A": 0.54, "segregation_energy_eV": {"r²SCAN": -1.39, "PBEsol": -1.33, "RPBE": -1.16}}, "by_coverage": [{"guests_per_nm2": 1.63, "guests'_spacing_along_their_rows_and_between_those_A": [8.2, 7.5], "doubts": ["Some of these results are doubtful; see the notes after them."], "results": {"r²SCAN": {"specific_resistance_fOhm_m2": 0.801, "conductance_per_fOhm_m2": 0.6203, "perfect_crystal's_ballistic_conductance_per_fOhm_m2": 1.23, "percent_of_channels_reflected": 49.7, "program's_estimate_of_the_k_sum's_error_in_the_conductance_percent": 0.8}, "PBEsol": {"specific_resistance_fOhm_m2": 0.778, "conductance_per_fOhm_m2": 0.6391, "perfect_crystal's_ballistic_conductance_per_fOhm_m2": 1.27, "percent_of_channels_reflected": 49.7, "program's_estimate_of_the_k_sum's_error_in_the_conductance_percent": 0.9}, "LAK": {"specific_resistance_fOhm_m2": 0.833, "conductance_per_fOhm_m2": 0.5977, "perfect_crystal's_ballistic_conductance_per_fOhm_m2": 1.19, "percent_of_channels_reflected": 49.8, "program's_estimate_of_the_k_sum's_error_in_the_conductance_percent": 0.8}}, "clean_boundary's_specific_resistance_fOhm_m2": {"r²SCAN": 0.851, "PBEsol": 0.82, "LAK": 0.897}, "added_resistance_fOhm_m2": {"r²SCAN": -0.049, "PBEsol": -0.042, "LAK": -0.064}, "added_as_percent_of_the_clean": {"r²SCAN": -6, "PBEsol": -5, "LAK": -7}, "agreement": "All 3 methods with a value have it lower the resistance, by 5% to 7%.", "in_r²SCAN": {"guest's_neighbours_within_1.25_times_its_shortest_bonds_A": {"Mo": [2.53, 2.56, 2.57, 2.6, 2.6, 2.6, 2.6, 2.71, 2.72, 3.06, 3.06]}, "widening_over_the_clean_boundary_A": -0.16, "grains'_slide_from_the_start_A": 0.06, "largest_change_in_a_distance_under_3.5_A_from_the_start_A": 0.12, "guest's_Bader_charge_e": -0.66}, "notes_on_the_results": {"doubts": ["In r²SCAN and PBEsol and LAK this cell or the clean one lacks the second, refined self-consistent run, so their difference is less sure."]}}, {"guests_per_nm2": 3.27, "guests'_spacing_along_their_rows_and_between_those_A": [4.5, 6.9], "doubts": ["Some of these results are doubtful; see the notes after them."], "results": {"r²SCAN": {"specific_resistance_fOhm_m2": 0.739, "conductance_per_fOhm_m2": 0.6462, "perfect_crystal's_ballistic_conductance_per_fOhm_m2": 1.24, "percent_of_channels_reflected": 47.8, "program's_estimate_of_the_k_sum's_error_in_the_conductance_percent": 0.7}, "PBEsol": {"specific_resistance_fOhm_m2": 0.712, "conductance_per_fOhm_m2": 0.6679, "perfect_crystal's_ballistic_conductance_per_fOhm_m2": 1.27, "percent_of_channels_reflected": 47.6, "program's_estimate_of_the_k_sum's_error_in_the_conductance_percent": 0.8}, "LAK": {"specific_resistance_fOhm_m2": 0.771, "conductance_per_fOhm_m2": 0.6219, "perfect_crystal's_ballistic_conductance_per_fOhm_m2": 1.19, "percent_of_channels_reflected": 47.9, "program's_estimate_of_the_k_sum's_error_in_the_conductance_percent": 0.8}}, "clean_boundary's_specific_resistance_fOhm_m2": {"r²SCAN": 0.851, "PBEsol": 0.82, "LAK": 0.897}, "added_resistance_fOhm_m2": {"r²SCAN": -0.112, "PBEsol": -0.108, "LAK": -0.126}, "added_as_percent_of_the_clean": {"r²SCAN": -13, "PBEsol": -13, "LAK": -14}, "agreement": "All 3 methods with a value have it lower the resistance, by 13% to 14%.", "in_r²SCAN": {"guest's_neighbours_within_1.25_times_its_shortest_bonds_A": {"Mo": [2.54, 2.54, 2.57, 2.58, 2.58, 2.58, 2.58, 2.68, 2.68, 3.06, 3.06]}, "widening_over_the_clean_boundary_A": -0.31, "grains'_slide_from_the_start_A": 0.12, "largest_change_in_a_distance_under_3.5_A_from_the_start_A": 0.36, "guest's_Bader_charge_e": -0.64}, "notes_on_the_results": {"doubts": ["In r²SCAN and PBEsol and LAK this cell or the clean one lacks the second, refined self-consistent run, so their difference is less sure."]}}], "the_boundary": {"about": "In r²SCAN, for the clean boundary in the periodic bicrystal. A bond joins atoms within 3.8 Å. An atom is disturbed if its neighbours lie, as a root mean square, over a tenth of the shortest bond from their places in either grain.", "lattice_constants_A": [3.151, 3.151, 3.151], "energy_J_m2": 2.155, "excess_volume_A3_per_A2": 0.3, "repeat's_area_A2": 30.6, "the_boundary's_plane_is": "no mirror or glide plane", "disturbed_atoms_per_nm2": 32.7, "net_bonds_missing_per_nm2": 13.1, "shortest_distances_A": {"bicrystal": {"Mo–Mo": 2.55}, "bulk": {"Mo–Mo": 2.73}}}, "structure_at_3.27_guests_per_nm2": {"guest's_place_among_the_atoms_between_counted_from_0": 19, "repeat_in_the_plane_A": [[4.4559, 0.0, 0.0], [0.0, 6.867, 0.0]], "lower_crystal": {"fills_the_heights_below_A": 4.005, "vectors_A": [[-4.4559, 0.0, 0.0], [0.0, -6.867, 0.0], [2.2279, 2.1685, 0.5111]], "atoms_A": [["Mo", 3.341, 3.499, 6.816]]}, "atoms_between_A": [["Mo", 1.114, 6.392, 4.26], ["Mo", 3.342, 1.695, 4.768], ["Mo", 1.114, 3.863, 5.282], ["Mo", 3.342, 6.032, 5.796], ["Mo", 1.114, 1.329, 6.309], ["Mo", 3.342, 3.5, 6.817], ["Mo", 1.114, 5.67, 7.318], ["Mo", 3.342, 0.962, 7.852], ["Mo", 1.114, 3.138, 8.346], ["Mo", 3.342, 5.308, 8.857], ["Mo", 1.114, 0.602, 9.404], ["Mo", 3.342, 2.775, 9.876], ["Mo", 1.114, 4.968, 10.347], ["Mo", 3.342, 0.237, 10.956], ["Mo", 1.114, 2.392, 11.393], ["Mo", 3.342, 4.62, 11.874], ["Mo", 1.114, 6.775, 12.578], ["Mo", 3.342, 1.984, 12.92], ["Mo", 1.114, 4.295, 13.208], ["Cu", 3.342, 3.989, 14.481], ["Mo", 3.342, 6.561, 14.497], ["Mo", 1.114, 1.891, 14.483], ["Mo", 1.115, 4.289, 15.753], ["Mo", 3.342, 1.983, 16.043], ["Mo", 1.115, 6.771, 16.379], ["Mo", 3.343, 4.617, 17.088], ["Mo", 1.115, 2.388, 17.573], ["Mo", 3.343, 0.234, 18.005], ["Mo", 1.115, 4.962, 18.616], ["Mo", 3.343, 2.769, 19.089], ["Mo", 1.115, 0.599, 19.557], ["Mo", 3.343, 5.301, 20.108], ["Mo", 1.115, 3.13, 20.618], ["Mo", 3.343, 0.957, 21.11], ["Mo", 1.115, 5.664, 21.648], ["Mo", 3.343, 3.494, 22.145], ["Mo", 1.115, 1.323, 22.653], ["Mo", 3.343, 6.024, 23.172], ["Mo", 1.115, 3.85, 23.681]], "upper_crystal": {"fills_the_heights_above_A": 23.935, "vectors_A": [[4.4559, 0.0, 0.0], [0.0, 6.867, 0.0], [-2.2279, -2.1685, 0.5111]], "atoms_A": [["Mo", 1.115, 3.128, 20.613]]}}, "run_times": ["r²SCAN relaxation between two leads, in our DFT code (67 atoms): 13 s on one H200.", "r²SCAN relaxation of a bicrystal and its third vector, in our DFT code (108 atoms): 16 s on one H100.", "r²SCAN relaxation of a bicrystal and its third vector, in our DFT code (108 atoms): 139 s on 32 vCPUs (Intel Xeon).", "r²SCAN relaxation between two leads, in our DFT code (134 atoms): 22 s on one H100.", "r²SCAN transmission in our DFT code, 2 runs (97 to 194 atoms): 119 to 274 s each on one H100.", "PBEsol transmission in our DFT code, 3 runs (97 to 194 atoms): 64 to 196 s each on one H100.", "LAK transmission in our DFT code, 2 runs (97 to 194 atoms): 160 to 382 s each on one H100.", "r²SCAN transmission in our DFT code (97 atoms): 1,720 s on 32 vCPUs (Intel Xeon).", "LAK transmission in our DFT code (97 atoms): 2,414 s on 32 vCPUs (Intel Xeon).", "r²SCAN relaxation of a bicrystal and its third vector, in our DFT code, 2 runs (54 atoms): 66 to 503 s each on 16 vCPUs (AMD EPYC, Intel Xeon).", "r²SCAN relaxation between two leads, in our DFT code (67 atoms): 109 s on 32 vCPUs (AMD EPYC 9755)."]}